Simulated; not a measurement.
{"property": "hyperfine couplings of a paramagnetic defect, as ESR and ENDOR would see them", "host": "wurtzite GaN", "formula": "GaN", "defect": "Fe on a site of Ga next to a vacancy of N", "symbol": "Fe_Ga–v_N", "charge": 1, "spin_S": "5/2", "method": "Every coupling is calculated by DFT, and not measured, in the plane-wave PAW program VASP 6.6.1 (a patched build), with the tensors as in Szász, Hornos, Marsman and Gali (Phys. Rev. B 88, 075202). Each is under its method's name: the screened hybrid HSE06; DD-PBE0, an unscreened hybrid with a share of 1/ε∞ = 0.184 of exact exchange (with ε∞ from r²SCAN in our DFT code); the meta-GGA r²SCAN; or the GGA PBEsol. With less exact exchange a trapped carrier tends to spread further. The cell has 156 sites, on r²SCAN's lattice from our DFT code, with the Γ point alone, a cutoff of 405 eV and the PAW files Fe_pv, Ga_d_GW and N. The starting structure and the spin came from an earlier search over sites, shapes and spins, in r²SCAN and HSE06 in our DFT code. HSE06 relaxed it at that spin, aiming at forces under 0.05 eV/Å. Each method was then made self-consistent at that one structure and spin, from HSE06's orbitals. To show the one k-point's error, which is probably smaller in the hybrids, PBEsol was also run on a 2×2×2 Monkhorst–Pack mesh. The contact term includes VASP's perturbative term for the core's polarisation at Fe and N, which VASP finds with a GGA's potential in every method. It leaves out the frozen core's polarisation at Ga. No zero-field splitting is given, since this method can't give one for spins on heavier atoms or on separate anions. The calculation is scalar-relativistic, with no spin–orbit coupling, and so has no g shift and no orbital term. It has no vibrations either. Nuclear spins, moments and abundances are from EasySpin's table, after Stone (IAEA INDC(NDS)-0658 and 0650).", "lab_check": "For transition-metal guests' own nuclei, the method missed its check against 28 measured couplings: HSE06's median error in a coupling's size was 39%, with 8 within 30%. DD-PBE0's was 39%, r²SCAN's 51% and PBEsol's 48%. Even the 16 d³ and d⁵ ions of V to Fe, which have little orbital moment, were all too small in size in HSE06, by 30 to 57%. The 5 d⁷ and d⁸ ions of Co, Ni and Cu, whose orbital term is left out, were all too large, by 15 to 216%. For nuclei other than transition-metal guests' own, the method passed its check against 73 measured couplings of 45 centres: HSE06's median error in a coupling's size was 7%, with 65 within 30%. DD-PBE0's was 7%, r²SCAN's 10% and PBEsol's 19%. HSE06's median error in 16 measured quadrupole couplings' sizes was 8%, and 58 of 71 centres had the point group of their source's model. Signs weren't checked, and many of the measured values were read from abstracts or from others' tables. Another 8 measured centres have no finished calculation.", "known_error": "In tests in HSE06 on a few centres, the largest coupling of the atom with the most spin changed by up to 7% in a cell twice as large (5 centres, in SiC, AlN, Si₃N₄ and HfO₂), by up to 3% with a higher cutoff and finer grids (9 centres), and by under 1% when relaxed further (10). In the first two of those tests, weaker couplings changed by up to 11% and 6%. All of those were at the Γ point. For five more centres in smaller cells of InGaZnO₄, In₂O₃ and ZnO, three of them at a mean-value point, the higher cutoff and finer grids changed none by over 4%. In narrower gaps the spin reaches further, and the errors are larger: for Se⁺ in Si, in PBEsol, 512 sites on a mesh changed the nearest Si's coupling by about 20%, and a weaker one by over a factor of two. Each PAW file was tested on a few small radicals or free ions, against all-electron X2C in PySCF in the same functional, with the coupling's operator by our own code. Each isotope below has VASP's error in a for the worst test with s-like spin, and for the worst with pure p or d spin, whose a comes from polarisation alone, where there was such a test. Those errors are percentages of the all-electron HSE06 value, and a positive one lies on the side away from zero. With p or d spin, much of r²SCAN's and PBEsol's difference from HSE06 in a is this error in the core's treatment, so b and the atoms' spins compare the functionals more fairly. The field gradients weren't tested in that way. Quadrupole couplings of B, Zn, Ga, Ge and In may be somewhat off. Searching 61 defects again, with three times the random moves, found a lower state at 7 of their 183 stable charges (4%).", "definitions": "Couplings are for H = S·A·I, with the state's whole spin S, and include the sign of the isotope's magnetic moment. The isotropic part a is the contact term. The axial part b is half of the dipolar principal value of largest size, so an axial tensor has a + 2b along its axis and a − b across it. At g = 2, 28.0 MHz splits a line by 1 mT. Vzz is the electric field gradient's principal value of largest size, and η is |Vxx − Vyy|/|Vzz|. In the methods other than HSE06, b and Vzz are from the principal values whose axes lie nearest to HSE06's. An atom's spin is the net spin, in electrons, of all the space that is nearer to it than to any other atom, so a vacancy's is shared among its neighbours. The parts by angular momentum are those within its PAW sphere, which misses much of a diffuse orbital and can take in some of a neighbour's. Places are in Å from the defect's middle. They and the axes are in the Cartesian frame of the primitive cell below. A small v is a vacancy.", "notes": ["Spin lies in the d shell of Fe. Except in high-spin d⁵ and octahedral d³, the missing orbital term can change its couplings by up to a factor of three, or even their sign."], "structure_in_HSE06": {"in_words": "One Fe lies on a 4-fold site of Ga, with 3 N at 1.93 to 1.94 Å. A 4-fold site of N is empty, 1.96 Å from the Fe.", "atoms_as_element_x_y_z_spin": ["Fe 0.00 -0.93 0.32 4.08", "N -1.59 -1.82 -0.32 0.18", "N 1.59 -1.82 -0.32 0.18", "N 0.00 -0.90 2.26 0.17", "Ga 1.60 1.85 0.32 0.04", "Ga -1.60 1.86 0.32 0.04", "Ga 0.00 0.93 -2.32 0.03"]}, "spin_on_all_atoms_by_element": {"HSE06": {"Fe": 4.08, "Ga": 0.23, "N": 0.69}, "DD-PBE0": {"Fe": 4.0, "Ga": 0.25, "N": 0.74}, "r²SCAN": {"Fe": 3.92, "Ga": 0.28, "N": 0.81}, "PBEsol": {"Fe": 3.74, "Ga": 0.33, "N": 0.92}, "PBEsol on the mesh": {"Fe": 3.73, "Ga": 0.34, "N": 0.93}}, "isotopes": {"⁵⁷Fe": {"I": "1/2", "γ/2π_MHz/T": 1.379, "natural_abundance_percent": 2.119, "tests_on_radicals": {"with pure d spin": {"all_electron_a_in_HSE06_MHz": -40.0, "VASP's_error_percent": {"HSE06": -3, "r²SCAN": 23, "PBEsol": 2}}}}, "⁶⁹Ga": {"I": "3/2", "γ/2π_MHz/T": 10.248, "Q_barn": 0.171, "natural_abundance_percent": 60.108, "tests_on_radicals": {"with s-like spin": {"all_electron_a_in_HSE06_MHz": 1783, "VASP's_error_percent": {"HSE06": -1, "r²SCAN": -3, "PBEsol": 0}}, "with pure p spin": {"all_electron_a_in_HSE06_MHz": -310, "VASP's_error_percent": {"HSE06": 22, "r²SCAN": 31, "PBEsol": 5}}, "VASP's_error_in_b_in_HSE06_percent": -2}}, "¹⁴N": {"I": "1", "γ/2π_MHz/T": 3.078, "Q_barn": 0.02044, "natural_abundance_percent": 99.632, "tests_on_radicals": {"with s-like spin": {"all_electron_a_in_HSE06_MHz": 127, "VASP's_error_percent": {"HSE06": 2, "r²SCAN": 13, "PBEsol": 5}}, "with pure p spin": {"all_electron_a_in_HSE06_MHz": 26.2, "VASP's_error_percent": {"HSE06": 6, "r²SCAN": 67, "PBEsol": 22}}, "VASP's_error_in_b_in_HSE06_percent": 3}}}, "about_the_shells": "No symmetry was imposed on the runs. The approximate point group has those of the crystal's operations that keep the nearby atoms within 0.07 Å (0.2 Å in a flexible network, if its bonds match), and the main spins and their couplings within 15%, in HSE06 or on a mesh if one was run. Spins and tensors are averaged over it, since the supercell and its k-point often have less symmetry than the defect. Where they split like nuclei by more than that, the group found is too low. A shell is the nuclei of one element that lie about as far from the defect's middle and whose principal values match within about 5% of the largest, by symmetry or by chance. Its values are their mean, and its place, neighbours and axis are those of one of them. Only the defect's own atoms, those with the most spin and the most strongly coupled are given, and none that lies nearly as close to the defect's image in the next cell. The values are for one frozen structure, whose spin can be gathered on fewer atoms than ESR finds. A real centre that hops or tunnels between like distortions shows their average, and one on another of the host's sites may differ.", "approximate_point_group": "Cs", "shells": [{"nucleus": "⁵⁷Fe", "count": 1, "role": "the defect's own and the one with the most spin in HSE06", "place_Å": "0.00 -0.93 0.32", "neighbours": "3 N at 1.93 to 1.94 Å", "spin_on_each_atom": {"HSE06": 4.079, "DD-PBE0": 4.003, "r²SCAN": 3.916, "PBEsol": 3.744, "PBEsol on the mesh": 3.734}, "spin_in_its_sphere_in_HSE06": {"s": 0.024, "p": 0.085, "d": 3.862}, "isotropic_a_MHz": {"HSE06": -11.4, "DD-PBE0": -10.5, "r²SCAN": -6.18, "PBEsol": -6.76, "PBEsol on the mesh": -6.86}, "core's_part_of_a_in_HSE06_MHz": -26.8, "axial_b_MHz": {"HSE06": -0.85, "DD-PBE0": -0.9, "r²SCAN": -0.98, "PBEsol": -0.96, "PBEsol on the mesh": -1.08}, "principal_values_in_HSE06_MHz": [-13.1, -10.6, -10.5], "axis_of_b_in_HSE06": "0.00 0.95 -0.30"}, {"nucleus": "⁶⁹Ga", "count": 2, "place_Å": "1.60 1.85 0.32", "from_the_nearest_atom_with_the_most_spin_Å": 3.21, "neighbours": "3 N at 1.93 to 1.94 Å", "spin_on_each_atom": {"HSE06": 0.043, "DD-PBE0": 0.046, "r²SCAN": 0.051, "PBEsol": 0.054, "PBEsol on the mesh": 0.06}, "spin_in_its_sphere_in_HSE06": {"s": 0.005, "p": 0.015, "d": 0.001}, "isotropic_a_MHz": {"HSE06": 20.1, "DD-PBE0": 21.2, "r²SCAN": 25.4, "PBEsol": 24.3, "PBEsol on the mesh": 23.3}, "axial_b_MHz": {"HSE06": 2.11, "DD-PBE0": 2.28, "r²SCAN": 2.51, "PBEsol": 2.51, "PBEsol on the mesh": 2.89}, "principal_values_in_HSE06_MHz": [24.3, 18.2, 17.8], "axis_of_b_in_HSE06": "0.82 0.49 0.29", "quadrupole_coupling_eQVzz/h_MHz": {"HSE06": 49.0, "DD-PBE0": 49.0, "r²SCAN": 47.3, "PBEsol": 48.0, "PBEsol on the mesh": 46.7}, "η_in_HSE06": 0.08}, {"nucleus": "⁶⁹Ga", "count": 1, "place_Å": "0.00 0.93 2.92", "from_the_nearest_atom_with_the_most_spin_Å": 3.2, "neighbours": "4 N at 1.94 to 1.95 Å", "spin_on_each_atom": {"HSE06": 0.013, "DD-PBE0": 0.014, "r²SCAN": 0.015, "PBEsol": 0.019, "PBEsol on the mesh": 0.019}, "spin_in_its_sphere_in_HSE06": {"s": 0.003, "p": 0.007, "d": 0.004}, "isotropic_a_MHz": {"HSE06": 12.5, "DD-PBE0": 13.5, "r²SCAN": 13.9, "PBEsol": 16.5, "PBEsol on the mesh": 19.8}, "axial_b_MHz": {"HSE06": 1.26, "DD-PBE0": 1.34, "r²SCAN": 1.38, "PBEsol": 1.63, "PBEsol on the mesh": 1.58}, "principal_values_in_HSE06_MHz": [15.0, 11.6, 10.9], "axis_of_b_in_HSE06": "0.00 0.90 0.44", "quadrupole_coupling_eQVzz/h_MHz": {"HSE06": 3.86, "DD-PBE0": 3.96, "r²SCAN": 3.96, "PBEsol": 4.55, "PBEsol on the mesh": 4.19}, "η_in_HSE06": 0.81}, {"nucleus": "⁶⁹Ga", "count": 1, "place_Å": "0.00 0.93 -2.32", "from_the_nearest_atom_with_the_most_spin_Å": 3.23, "neighbours": "3 N at 1.92 Å", "spin_on_each_atom": {"HSE06": 0.032, "DD-PBE0": 0.035, "r²SCAN": 0.039, "PBEsol": 0.042, "PBEsol on the mesh": 0.047}, "spin_in_its_sphere_in_HSE06": {"s": 0.003, "p": 0.011, "d": 0.001}, "isotropic_a_MHz": {"HSE06": 11.0, "DD-PBE0": 11.5, "r²SCAN": 14.4, "PBEsol": 13.8, "PBEsol on the mesh": 13.5}, "axial_b_MHz": {"HSE06": 1.74, "DD-PBE0": 1.88, "r²SCAN": 2.05, "PBEsol": 2.08, "PBEsol on the mesh": 2.37}, "principal_values_in_HSE06_MHz": [14.4, 9.47, 9.01], "axis_of_b_in_HSE06": "0.00 -0.04 1.00", "quadrupole_coupling_eQVzz/h_MHz": {"HSE06": 58.4, "DD-PBE0": 58.3, "r²SCAN": 56.6, "PBEsol": 56.7, "PBEsol on the mesh": 55.7}, "η_in_HSE06": 0.02}, {"nucleus": "⁶⁹Ga", "count": 2, "place_Å": "3.19 -0.92 0.33", "from_the_nearest_atom_with_the_most_spin_Å": 3.19, "neighbours": "4 N at 1.94 to 1.95 Å", "spin_on_each_atom": {"HSE06": 0.012, "DD-PBE0": 0.013, "r²SCAN": 0.013, "PBEsol": 0.018, "PBEsol on the mesh": 0.018}, "spin_in_its_sphere_in_HSE06": {"s": 0.002, "p": 0.006, "d": 0.004}, "isotropic_a_MHz": {"HSE06": 8.11, "DD-PBE0": 8.82, "r²SCAN": 9.19, "PBEsol": 11.8, "PBEsol on the mesh": 13.7}, "axial_b_MHz": {"HSE06": 1.24, "DD-PBE0": 1.31, "r²SCAN": 1.34, "PBEsol": 1.59, "PBEsol on the mesh": 1.54}, "principal_values_in_HSE06_MHz": [10.6, 7.21, 6.52], "axis_of_b_in_HSE06": "0.86 0.40 0.31", "quadrupole_coupling_eQVzz/h_MHz": {"HSE06": 4.3, "DD-PBE0": 4.33, "r²SCAN": 4.24, "PBEsol": 4.66, "PBEsol on the mesh": 4.31}, "η_in_HSE06": 0.91}, {"nucleus": "⁶⁹Ga", "count": 2, "place_Å": "1.59 -3.68 0.32", "from_the_nearest_atom_with_the_most_spin_Å": 3.18, "neighbours": "4 N at 1.94 to 1.97 Å", "spin_on_each_atom": {"HSE06": 0.009, "DD-PBE0": 0.01, "r²SCAN": 0.011, "PBEsol": 0.014, "PBEsol on the mesh": 0.014}, "spin_in_its_sphere_in_HSE06": {"s": 0.002, "p": 0.005, "d": 0.004}, "isotropic_a_MHz": {"PBEsol": 11.5, "PBEsol on the mesh": 8.39}, "axial_b_MHz": {"HSE06": 1.1, "DD-PBE0": 1.18, "r²SCAN": 1.18, "PBEsol": 1.4, "PBEsol on the mesh": 1.4}, "principal_values_in_HSE06_MHz": [10.2, 7.18, 6.54], "axis_of_b_in_HSE06": "-0.14 0.96 -0.25", "quadrupole_coupling_eQVzz/h_MHz": {"HSE06": 7.52, "DD-PBE0": 7.61, "r²SCAN": 7.47, "PBEsol": 7.93, "PBEsol on the mesh": 7.6}, "η_in_HSE06": 0.42}, {"nucleus": "⁶⁹Ga", "count": 2, "place_Å": "1.60 -1.84 -2.28", "from_the_nearest_atom_with_the_most_spin_Å": 3.19, "neighbours": "4 N at 1.94 to 1.96 Å", "spin_on_each_atom": {"HSE06": 0.01, "DD-PBE0": 0.011, "r²SCAN": 0.011, "PBEsol": 0.015, "PBEsol on the mesh": 0.015}, "spin_in_its_sphere_in_HSE06": {"s": 0.002, "p": 0.006, "d": 0.004}, "isotropic_a_MHz": {"HSE06": 7.63, "DD-PBE0": 8.33, "r²SCAN": 8.83, "PBEsol": 11.4, "PBEsol on the mesh": 12.3}, "axial_b_MHz": {"HSE06": 1.22, "DD-PBE0": 1.29, "r²SCAN": 1.31, "PBEsol": 1.55, "PBEsol on the mesh": 1.53}, "principal_values_in_HSE06_MHz": [10.1, 6.74, 6.09], "axis_of_b_in_HSE06": "-0.10 0.05 0.99", "quadrupole_coupling_eQVzz/h_MHz": {"HSE06": 6.9, "DD-PBE0": 6.88, "r²SCAN": 6.8, "PBEsol": 6.89, "PBEsol on the mesh": 6.7}, "η_in_HSE06": 0.66}, {"nucleus": "¹⁴N", "count": 1, "place_Å": "0.00 -0.90 2.26", "from_the_nearest_atom_with_the_most_spin_Å": 1.94, "neighbours": "1 Fe at 1.94 Å and 3 Ga at 1.95 to 1.96 Å", "spin_on_each_atom": {"HSE06": 0.175, "DD-PBE0": 0.184, "r²SCAN": 0.194, "PBEsol": 0.211, "PBEsol on the mesh": 0.209}, "spin_in_its_sphere_in_HSE06": {"s": 0.009, "p": 0.106}, "isotropic_a_MHz": {"HSE06": 4.74, "DD-PBE0": 4.59, "r²SCAN": 5.99, "PBEsol": 4.05, "PBEsol on the mesh": 3.94}, "core's_part_of_a_in_HSE06_MHz": -1.61, "axial_b_MHz": {"HSE06": 0.85, "DD-PBE0": 0.85, "r²SCAN": 0.87, "PBEsol": 0.77, "PBEsol on the mesh": 0.78}, "principal_values_in_HSE06_MHz": [6.44, 3.9, 3.87], "axis_of_b_in_HSE06": "0.00 0.16 0.99", "quadrupole_coupling_eQVzz/h_MHz": {"HSE06": -0.56, "DD-PBE0": -0.55, "r²SCAN": -0.54, "PBEsol": -0.55, "PBEsol on the mesh": -0.59}, "η_in_HSE06": 0.42}], "agreement_between_methods": {"about": "Each is against HSE06. The overlap is 1 − Σ|s − s′|/Σ(|s| + |s′|) over all atoms, and is 1 where their spins are the same. The counts and the mean are over the shells above that have a principal value of 5 MHz or more in HSE06, and the mean is of the changes' sizes, in the principal value whose axis lies nearest to that of HSE06's largest.", "DD-PBE0": {"overlap_of_the_atoms'_spins": 0.98, "shells_with_the_same_sign_of_a": "8 of 8", "same_strongest_shell": true, "mean_change_in_the_largest_principal_value_percent": 7}, "r²SCAN": {"overlap_of_the_atoms'_spins": 0.97, "shells_with_the_same_sign_of_a": "8 of 8", "same_strongest_shell": true, "mean_change_in_the_largest_principal_value_percent": 20}, "PBEsol": {"overlap_of_the_atoms'_spins": 0.93, "shells_with_the_same_sign_of_a": "8 of 8", "same_strongest_shell": true, "mean_change_in_the_largest_principal_value_percent": 31}}, "host_crystal": {"space_group": "P6_3mc", "primitive_cell_Å": ["3.1839 0.0000 0.0000", "-1.5920 2.7574 0.0000", "0.0000 0.0000 5.1846"], "supercell_matrix": [[3, -1, 1], [-2, -3, 2], [1, -2, -2]], "nearest_image_Å": 12.6}, "run_times": ["a rough start in PBEsol or PBEsol+U, an HSE06 relaxation, and the couplings in HSE06 and then in the three other methods, and in PBEsol on a mesh, in VASP (155 atoms): 11,600 s on 32 vCPUs (AMD EPYC)."]}